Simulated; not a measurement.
{"formula": "Na2B12H12", "space_group": "P2_1/c", "property": "lattice thermal conductivity", "of": {"temperature_K": 300}, "method": {"name": "the phonons' Boltzmann equation with three-phonon, four-phonon and isotope scattering, and wave-like tunnelling between branches, on forces from r²SCAN", "program": "The DFT code, phono3py 4.13 and FourPhonon 1.3, with our own scripts for the force constants", "known_error": "Our test against measurement left out runs that failed such a check."}, "notes": ["An element's sites are numbered in the order in which the structure lists them.", "Wavevectors q are in the reciprocal axes of the conventional cell.", "The remaining notes are on the crystal's structure and ground state.", "The gap in r²SCAN is typically 20 to 30% too narrow, by our tests."], "caution": "Some of these results are doubtful; see the notes after them.", "structure": {"cell": {"a": 7.05, "b": 10.478, "c": 9.389, "beta": 132.5}, "sites": [["Na", "4e", 0.1167, 0.1852, 0.4761], ["B", "4e", 0.2098, 0.0278, 0.7799], ["B", "4e", 0.2716, 0.0604, 0.9928], ["B", "4e", 0.2606, 0.6001, 0.4265], ["B", "4e", 0.4196, 0.1546, 0.933], ["B", "4e", 0.4005, 0.6051, 0.3249], ["B", "4e", 0.5012, 0.5515, 0.6712], ["H", "4e", 0.0008, 0.0478, 0.6244], ["H", "4e", 0.1071, 0.0993, 0.9871], ["H", "4e", 0.0906, 0.671, 0.3737], ["H", "4e", 0.3649, 0.2357, 0.3852], ["H", "4e", 0.3319, 0.6793, 0.2011], ["H", "4e", 0.4959, 0.5861, 0.79]], "relaxed_in": "r²SCAN", "starting_structure": "a measured one from the Crystallography Open Database"}, "values": {"conductivity_W_per_m_K": null}, "ground_state": {"method": "r²SCAN", "program": "dft", "energy_above_hull_meV_per_atom": 0, "magnetic_order": "none"}, "notes_on_the_results": {"notes": ["The conductivity isn't settled, since the mesh of phonons is too coarse for it.", "The solution itself came to 0.93 W/(m K), as a mean over directions. That and the figures below may be far off, and count as no values. The force constants were fitted to the forces in 70 randomly displaced supercells, with Born charges found by perturbation theory with r²SCAN.", "By direction, the solution came to 0.74 W/(m K) along a, 0.96 along b and 0.78 along c, and its principal values are 0.69, 0.96 and 1.13. The lowest lies 20° from a.", "The heat capacity is 1.59 MJ/(m³ K). In displacements as large as classical thermal motion's, the cubic forces are 15% of the harmonic ones. The strongest bonds set that figure, which says little of a loosely held atom. Over all the modes, most of which carry little heat, the phonons' widths are on average 4.8% of their frequencies, and would be 3.0% without four-phonon scattering. Four-phonon collisions make 13% of the scattering of those that carry the heat.", "Half of the heat is carried by phonons below 48 cm⁻¹, and nine tenths below 97, in a spectrum that reaches 2599 and whose widest gap runs from 1120 to 2538. Half is carried by free paths of over 7.4 nm, in modes that hold 0.95% of the heat capacity. Half is carried by phonons that are faster than 2.3 km/s, and half by those that live longer than 3.1 ps. These medians follow whichever modes still carry the heat, so more scattering can raise them.", "By frequency, in steps of 20 cm⁻¹ from zero, the shares of the heat are 14, 30, 27, 16, 5 and 5%, with 4% above 120. By branch, counted from the lowest at each wavevector, the first 6 carry 28, 19, 7, 10, 18 and 3%, and the other 150 together 16%.", "These are the 8 modes with the largest shares of the heat on this mesh of 75 wavevectors, each with its number of equivalent wavevectors, its frequency, speed and lifetime, and their joint share: branch 1 at q = (1/5, 0, −1/5), ×2, 17 cm⁻¹, 2.3 km/s, 31 ps, 11.0%; branch 5 at q = (0, 1/3, 0), ×2, 49 cm⁻¹, 4.2 km/s, 4.9 ps, 7.7%; branch 5 at q = (0, 1/3, 1/5), ×4, 67 cm⁻¹, 3.7 km/s, 1.9 ps, 3.5%; branch 2 at q = (0, 1/3, 1/5), ×4, 36 cm⁻¹, 2.4 km/s, 3.8 ps, 3.0%; branch 1 at q = (0, 0, 1/5), ×2, 18 cm⁻¹, 2.3 km/s, 8.2 ps, 3.0%; branch 2 at q = (1/5, 1/3, −1/5), ×4, 34 cm⁻¹, 2.3 km/s, 4.4 ps, 3.0%; branch 2 at q = (0, 0, 1/5), ×2, 23 cm⁻¹, 2.4 km/s, 6.7 ps, 2.8%; branch 1 at q = (1/5, 1/3, −1/5), ×4, 28 cm⁻¹, 1.7 km/s, 6.9 ps, 2.7%. The modes nearest Γ also stand for the longer waves that the mesh misses, so their shares, and those of the lowest frequencies, depend on the mesh.", "It would be 11% higher without four-phonon scattering, 1% higher with one isotope of each element, and the same by relaxation times. Tunnelling between modes gives 42% of it, or 0.39 W/(m K), which is left out of the shares of the heat above. Our own correction for the longest sound waves, which phono3py's mesh samples poorly, gives 14% of the conductivity. In grains of 100 nm, whose walls scatter every phonon, it is 0.86 W/(m K), or 92% as much. That includes 0.39 W/(m K) of tunnelling, which was calculated again with the walls' scattering added to the modes' widths. Of the heat in those grains, tunnelling aside, half is carried below 49 cm⁻¹ and nine tenths below 100, and the lowest three branches carry 50%. With tunnelling, the conductivity within such a grain is 0.66 W/(m K) along a, 0.90 along b and 0.75 along c. Tunnelling isn't calculated again for the mean values without four-phonon scattering and with one isotope of each element, but is held at 0.39 W/(m K).", "By the fitted force constants, the lowest optical mode at Γ is 37 cm⁻¹, with 74% of its kinetic energy on Na and 21% on B; and the lowest mode of the waves that double the cell, at q = (0, 1/2, 0), is 35 cm⁻¹, with 66% of its kinetic energy on B (11% on B1 and 11% on B3) and 27% on Na. Under 40 cm⁻¹ the fit can be off by tens of cm⁻¹, and can hide a weak instability. A mode can be low because its atoms are heavy, so these shares needn't show which atom is held most loosely.", "At 300 K its phonons are strongly damped. Heat then also shifts their frequencies, which is left out, and can change the value by a third or more. The widths and the four-phonon share may be too high, and the conductivity too low, since the crystal has stiff bonds, with phonons up to 2599 cm⁻¹, and where such bonds swing, as in a molecular ion, this method can overstate four-phonon scattering. Hydrogen's zero-point motion is large, and its effect on the force constants is left out. In our test, r²SCAN gave LiH 1.5 times its measured conductivity, and NaH 3 times a pressed pellet's.", "In its harmonic spectrum, by frozen waves, a mode at Γ or on the zone's boundary is too soft, beside the calculation's noise, to be sure of its frequency or that it's real.", "The remaining notes are on the crystal's structure and ground state.", "Learned potentials relaxed some other structures of this formula and put them higher, and DFT didn't calculate them, so one may still be lower."]}, "run_times": {"this_property": ["Drawing of randomly displaced supercells: 9 s on 4 vCPUs (AMD EPYC).", "r²SCAN single point, 74 runs: from 10 s (208 atoms, 3 k-points) to 50 s (260 atoms, 12 k-points) on 16 vCPUs (AMD EPYC), summing to 25 min.", "r²SCAN DFPT permittivity and Born charges with their ground state (52 atoms, 24 k-points, further k-points of its own for the field's response): 20 s on 16 vCPUs (AMD EPYC).", "phono3py and FourPhonon, phonon Boltzmann transport with three-phonon scattering and randomly sampled four-phonon processes, after a fit of force constants to given forces (52 atoms, 75 three-phonon q-points): 34 min on 16 vCPUs (AMD EPYC).", "Together these used 16 vCPU-hours."]}}